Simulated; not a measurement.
{"formula": "Ho2NiSn6", "space_group": "Cmmm", "property": "electric field gradients and quadrupole couplings", "method": {"name": "r²SCAN", "program": "our DFT code", "known_error": "In our tests on 74 crystals, 83 quadrupole couplings of various elements lay typically 10% from the measured ones, and within 25% four times in five, though small ones can be far off."}, "notes": ["The gradients are for atoms at rest. Vzz is the tensor's principal value of largest size. A coupling is the size of eQVzz/h, for the isotope's tabulated quadrupole moment Q (Stone, IAEA, INDC(NDS)-0833, 2021). A site's number counts its element's sites in the structure's order.", "Spin–orbit coupling is left out, which can move the gradients at and beside Sn. In our tests it moved some heavy elements' by next to nothing, and Bi's in Bi₂Se₃ by over half.", "The gradient at Ni is less sure than the known error says. In our repeats of gradients over 0.3 × 10²¹ V/m² that passed our other checks, our DFT code's and VASP's sizes differed by over a quarter at 17 of 48 sites of Ni and 12 of 44 of Ir, against 4% of all others.", "In our tests on five metals of lanthanides with 4f in the core, each relaxed in both codes, our DFT code's and VASP's gradients at atoms other than the lanthanide and Pt differed by up to a quarter, and small ones and their asymmetries by more.", "Any hyperfine field from the 4f moments of Ho is left out.", "The remaining notes are on the crystal's structure and ground state.", "Ho is calculated as trivalent, with its 4f electrons held in the core, so their moment and levels are left out. Its PAW file is pslibrary's, regenerated with an added f projector that was set by agreement with VASP.", "The ground state's values with spin–orbit coupling are our DFT code's without it, plus the changes that VASP finds in r²SCAN, since our DFT code can't add it with our PAW files that hold 4f electrons in the core."], "caution": "Some of these results are doubtful; see the notes after them.", "structure": {"cell": {"a": 4.317, "b": 22.728, "c": 4.376}, "sites": [["Ho", "4i", 0, 0.1758, 0], ["Ni", "2c", 0.5, 0, 0.5], ["Sn", "4i", 0, 0.4316, 0], ["Sn", "4j", 0, 0.0693, 0.5], ["Sn", "4j", 0, 0.2937, 0.5]], "relaxed_in": "r²SCAN", "starting_structure": "a calculated one from the Open Quantum Materials Database"}, "values": {"sites": {"Ho": {"Vzz_1e21_V_per_m2": null}, "Ni": {"Vzz_1e21_V_per_m2": -2.39, "asymmetry": 0.04, "Vzz_axis": "along b", "isotope": "61Ni", "quadrupole_coupling_size_MHz": 9.35, "highest_NQR_line_MHz": 4.68}, "Sn1": {"Vzz_1e21_V_per_m2": -6.33, "asymmetry": 0.89}, "Sn2": {"Vzz_1e21_V_per_m2": 7.14, "asymmetry": 0.86}, "Sn3": {"Vzz_1e21_V_per_m2": -16.3, "asymmetry": 0.87}}}, "ground_state": {"method": "r²SCAN", "program": "our DFT code", "energy_above_hull_meV_per_atom": 0, "magnetic_order_without_4f_moments": "none"}, "notes_on_the_results": {"notes": ["In 10²¹ V/m², Vzz comes out as −1.46 (asymmetry 0.81) at Ho. That isn't given as a value, since the 4f electrons are frozen as a round shell, which leaves out their own gradient.", "By Löwdin's projections, Ni's d orbitals hold 8.95 electrons, and dxy + dx²−y² − (dxz + dyz)/2 − dz² is −0.08, with z along the axis of Vzz. These counts move charge from anions to cations, so they compare only between sites with like neighbours, and to about 0.03 electron. A positive imbalance makes Vzz more positive, but uneven p orbitals, which aren't counted, often outweigh it.", "At Sn1, Sn2 and Sn3, a coarser mesh of k-points may change the gradient by up to a quarter, or by 0.04 × 10²¹ V/m² where it is small.", "Where the asymmetry is near 1, Vzz's sign and axis say little.", "The remaining notes are on the crystal's structure and ground state.", "Learned potentials relaxed some other structures of this formula and put them higher, and DFT didn't calculate them, so one may still be lower."]}, "run_times": {"this_property": ["Our DFT code, r²SCAN single point with electric field gradients, 2 runs (9 atoms): 18 s (880 k-points) and 28 s (1,980 k-points) on 16 vCPUs (AMD EPYC).", "Our DFT code, r²SCAN single point (9 atoms, 480 k-points): 46 s on 4 vCPUs (AMD EPYC).", "Together these used 15 vCPU-minutes."]}}